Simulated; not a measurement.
{"formula": "Cs2LiTaSe4", "space_group": "Fddd", "property": "relaxed structure and formation energy", "method": {"name": "r²SCAN+rVV10", "program": "dft"}, "notes": ["A learned potential took the relaxation's first steps, and DFT finished it. No distortion of lower symmetry was looked for, except any that an order of spins or orbitals brings, so the crystal may be unstable against one.", "The values with spin–orbit coupling rest on a further run, with no atom moved. All the others leave it out.", "The hull is built from a list of measured and predicted phases of these elements, in the same method. Most of those were relaxed by a learned potential and then loosely by DFT, which in a few left the potential's cell as it was.", "In our tests the cohesive energies of 22 transition metals missed by 0.4 eV per atom on average, and a compound carries its elements' errors in proportion.", "The formation energy is relative to bcc Cs, bcc Li, bcc Ta and trigonal Se.", "The gap in r²SCAN+rVV10 is typically 20 to 30% too narrow, by our tests."], "structure": {"origin_choice": 2, "cell": {"a": 6.191, "b": 14.161, "c": 25.231}, "sites": [["Cs", "16g", 0.125, 0.125, 0.4465], ["Li", "8a", 0.125, 0.125, 0.125], ["Ta", "8b", 0.125, 0.125, 0.625], ["Se", "32h", 0.1041, 0.2785, 0.9292]], "relaxed_in": "r²SCAN+rVV10", "before_relaxation": {"source": "a calculated one, made by putting other elements into a structure from the Materials Project or the Crystallography Open Database and relaxing it with the learned potential PET-OMat", "space_group": "Fddd", "origin_choice": 2, "cell": {"a": 6.26, "b": 14.819, "c": 25.838}, "sites": [["Cs", "16g", 0.125, 0.125, 0.4466], ["Li", "8a", 0.125, 0.125, 0.125], ["Ta", "8b", 0.125, 0.125, 0.625], ["Se", "32h", 0.1025, 0.2815, 0.9281]]}}, "values": {"formation_energy_eV_per_atom": -1.352, "energy_above_hull_meV_per_atom": 0, "cohesive_energy_eV_per_atom": 4.14, "band_gap_eV": 2.49, "gap_is_direct": true, "least_direct_gap_eV": 2.49, "density_g_per_cm3": 4.62, "volume_Å3_per_atom": 34.56, "magnetic_order": "none", "formation_energy_with_spin_orbit_eV_per_atom": -1.352, "band_gap_with_spin_orbit_eV": 2.49, "least_direct_gap_with_spin_orbit_eV": 2.49, "dimensions_of_bonding": 3, "is_polar": false, "nearest_neighbours_Å": {"Ta–Se": 2.4, "Li–Se": 2.56, "Cs–Se": 3.7}, "neighbours": {"Cs": "8 Se (4 at 3.70, 2 at 3.85 and 2 at 3.91 Å)", "Li": "4 Se at 2.56 Å [LiSe₄ tetrahedron, angles 98 to 115°]", "Ta": "4 Se at 2.40 Å [TaSe₄ tetrahedron]", "Se": "1 Ta at 2.40 Å, 1 Li at 2.56 Å and 4 Cs (2 at 3.70, 1 at 3.85 and 1 at 3.91 Å)"}, "shortest_distances_of_other_pairs_Å": {"Li–Ta": 3.1}, "lowest_mixture_of_other_formulas": [{"formula": "Cs3TaSe4", "space_group": "Pnma", "share_of_atoms": 0.5, "formation_energy_eV_per_atom": -1.406, "structure_is_from": "Alexandria"}, {"formula": "CsTaSe3", "space_group": "Pnma", "share_of_atoms": 0.312, "formation_energy_eV_per_atom": -1.178, "structure_is_from": "the Materials Project"}, {"formula": "Li2Se", "space_group": "Fm-3m", "share_of_atoms": 0.188, "formation_energy_eV_per_atom": -1.42, "structure_is_from": "the Materials Project"}], "energy_above_that_mixture_meV_per_atom": -15}, "notes_on_the_results": {"notes": ["Through its 4 Se, Li shares edges with 2 Ta. Through its 4 Se, Ta shares edges with 2 Li. That count leaves out Cs.", "Another structure of this formula, one from Alexandria in space group Fddd too but with its atoms arranged differently, lies 17 meV per atom above the crystal.", "No moments survive from a start with parallel spins.", "The band gap is direct, at Γ."], "on_the_method": {"known_error": "On compounds with a large volume per atom in our tests, it missed measured formation enthalpies by 0.06 eV per atom and volumes by 1.7% on average. Its competing phases and elements may have used any of our builds. Put on one zero, their energies agreed within 0.13 meV per atom in nine of ten, but about one magnetic run in fifty ended in another state."}}, "run_times": {"relaxation_and_ground_state": ["The learned potential PET-MAD, first guess at the structure, which DFT may not use (16 atoms): 10 s on 4 vCPUs (AMD EPYC).", "r²SCAN+rVV10 single point, 2 runs (16 atoms): 15 s (15 k-points) and 25 s (20 k-points, spin-polarised) on 4 vCPUs (Intel Xeon).", "r²SCAN+rVV10 single point (16 atoms, 80 k-points): 11 s on 16 vCPUs (Intel Xeon).", "r²SCAN+rVV10 relaxation (16 atoms, 20 k-points, 6 steps): 13 s on 16 vCPUs (Intel Xeon).", "r²SCAN+rVV10 single point with band energies (16 atoms, 20 k-points, bands at 45 k-points): 16 s on 16 vCPUs (Intel Xeon).", "r²SCAN+rVV10 single point with band energies (16 atoms, 20 k-points, bands at 4 k-points): 18 s on 4 vCPUs (Intel Xeon).", "r²SCAN+rVV10+SOC single point with band energies (16 atoms, 15 k-points, bands at 8 k-points): 14 s on 16 vCPUs (Intel Xeon).", "Together these used 19 vCPU-minutes."]}}